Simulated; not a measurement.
{"formula": "V6Mn5Ni", "space_group": "Immm", "property": "magnetic ground state among collinear orders", "method": {"name": "r²SCAN", "program": "dft", "known_error": "On metals of V to Ni other than oxides and halides in our tests, it told rightly whether a magnet has a net moment or is an antiferromagnet in 82 of 96, made strong magnets' net moments 14% too large on average, and gave moments to 13 of 22 that have no magnetic order. Its competing phases and elements may have used any of our builds. Put on one zero, their energies agreed within 0.13 meV per atom in nine of ten, but about one magnetic run in fifty ended in another state."}, "notes": ["The moments are spins alone, and a site's is that within a sphere whose radius is about 0.4 of its atom's shortest bond.", "A label such as V1 counts that element's sites, in the structure's order.", "Moments that are too large can reverse the polarisation's sign, as they do in iron.", "In our tests r²SCAN made most magnetic metals' net moments too large, a few by over half. A weak moment can be several times too large, and even a large one may not be real.", "r²SCAN's large moments on V made several metals' volumes over 5% too large in our tests."], "caution": "Some of these results are doubtful; see the notes after them.", "structure": {"cell": {"a": 4.185, "b": 5.935, "c": 12.575}, "sites": [["V", "4g", 0, 0.2498, 0], ["V", "8l", 0, 0.2493, 0.334], ["Mn", "2b", 0, 0.5, 0.5], ["Mn", "4i", 0, 0, 0.1673], ["Mn", "4j", 0.5, 0, 0.3359], ["Ni", "2c", 0.5, 0.5, 0]], "relaxed_in": "r²SCAN", "starting_structure": "a calculated one from the Alexandria database"}, "values": {"magnetic_order": "ferrimagnetic", "kind_of_order_is_decided_in_this_method": true, "net_moment_μB_per_formula_unit": 0.97, "magnetisation_T": 0.072, "site_moments_μB": {"V1": 1.82, "V2": 1.88, "Mn1": -2.52, "Mn2": -2.67, "Mn3": -2.56, "Ni": 0.34}, "spin_polarisation_at_fermi_level_percent": -12, "list_of_orders": [{"order": "the ground state's order (spins opposed in all of the Mn3–V1 pairs at 2.54 Å and all of the Mn2–V2 pairs at 2.57 Å)", "energy_meV_per_magnetic_atom": 0}, {"order": "spins opposed in all of the Mn3–V1 pairs at 2.54 Å and 2/3 of the Mn2–V2 pairs at 2.57 Å (1.2 to 1.6 μB on V)", "energy_meV_per_magnetic_atom": 147}, {"order": "no moments", "energy_meV_per_magnetic_atom": 195}]}, "ground_state": {"method": "r²SCAN", "program": "dft", "energy_above_hull_meV_per_atom": 46}, "notes_on_the_results": {"notes": ["By their coarse meshes of k-points, the list's energies can be several meV off.", "The polarisation is averaged over about 0.1 eV, and is negative since it favours the minority spin.", "Spins are opposed in all of the Mn3–V1 pairs at 2.54 Å and in all of the Mn1–V2 pairs at 2.56 Å.", "This is the lowest state found from 77 collinear starts. The list's distances and energies, per V or Mn atom, are from rougher runs with fewer k-points, on the structure relaxed from parallel spins. Some spins of a parallel start turned over by themselves, so there is no relaxed parallel state to compare with."]}}